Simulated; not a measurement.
{"material": "V₂AlC on Ga₂AsSb(001)", "family": "metallic compounds on III–V and II–VI semiconductors", "design": {"semiconductor": "Ga2AsSb", "face": "(001)", "contact": "V2AlC"}, "name": "V₂AlC on Ga₂AsSb(001)", "semiconductor": "Ga2AsSb", "semiconductor_face": "(001)", "contact": "V2AlC", "contact_structure": "MAX phase", "contact_space_group": "P6_3/mmc", "spin": "none, so any magnetic order is left out", "terminating_element": null, "segregated_element": null, "method": "Periodic cells of alternating semiconductor and contact, each with two interfaces and its own orientation of the contact, which takes the strain. The learned potential PET-MAD chose each cell's endings and arrangement. Our DFT code then relaxed all but the semiconductor's middle in r²SCAN (PAW, 480 eV). A barrier joins r²SCAN's Fermi level to the bulk's HSE06 band edges through the electrostatic potential in that middle, with spin–orbit coupling in the valence edge. It and the interface energy are means of the cell's two interfaces. The interface energy is against the bulk semiconductor and the strained contact, whose strain energy is the learned potential's, at the chemical potentials given, which are in the middle of any range that is left free, and against the pure element for any added atoms. That with no reservoir has each cell at the potentials that favour it least, of those that the two crystals allow with the difference between the two mixed elements held as given. A relaxation has settled once its forces are under 0.12 eV/Å and the next step promises under 0.03 eV, or once they are under 0.35 eV/Å and two steps have gained under 0.03 eV.", "check_against_measurements": {"summary": "This method failed its comparison with measurements on such contacts. Against 47 published barriers of cleanly laid contacts on III–V crystals, nearly all pure metals and two on an antimony-covered face, it was 0.30 eV off (root mean square), and 0.19 eV too low on average. The difference between two contacts on one crystal was 0.22 eV off, which is worse than the 0.17 eV of predicting none, though the difference between two semiconductors under one metal did beat that. These compounds, the ordered alloys and interface energies are unchecked. So these values are this method's, and aren't known to be a real contact's.", "properties": {}}, "notes": ["arsenic's chemical potential is against its layers as r²SCAN relaxed them, which lie much further apart than in grey arsenic", "every interface is clean and at 0 K; the search lets the outer 3 to 4 Å of each crystal mix, which for a reactive metal can take up most or all of the contact, as that may be only 11 Å thick", "the search is short and can miss the lowest arrangement, and the barriers have no image lowering or band bending", "the k-mesh is shifted to leave out the zone's centre, so states at a band's very edge aren't sampled; a negative barrier means that the Fermi level lies in the band, and its size is rough", "VASP supplied the band edges' small steps from the k-mesh to the true extrema, and the spin–orbit shift", "the two mixed elements' chemical potentials differ as the energies of formation of GaAs and GaSb do, or as nearly as the contact allows", "Ga₂AsSb is an ordered crystal, which stands for the alloy with equal parts", "a parent compound's calculated gap is 0.2 to 0.4 eV too narrow, so this crystal's is probably narrower than the real alloy's"], "caution": "Some of these results are doubtful; see the notes after them.", "electron_barrier_eV": -0.04, "hole_barrier_eV": 0.45, "hse06_band_gap_eV": 0.41, "interface_energy_J_per_m2": 0.64, "interface_energy_with_no_reservoir_J_per_m2": 1.64, "values_are": "means over the cells", "cells_without_a_result": 0, "barrier_standard_error_eV": 0.14, "barrier_standard_error_is": "from the difference between a cell's two interfaces", "chemical_potentials_against_the_elements_eV": {"Ga": -0.2, "As": -0.63, "Sb": -0.2, "V": -0.41, "Al": -0.82, "C": -0.82}, "cells": [{"contact_face": "(0001)", "contact_strains_percent": [2.4, -1.5], "area_angstrom2": 87.2, "formula": "C36Al24As20Ga40Sb20V73", "electron_barrier_eV": -0.02, "hole_barrier_eV": 0.43, "interface_energy_J_per_m2": 0.61, "rough_electron_barriers_at_the_semiconductors_upper_and_lower_faces_from_the_field_in_its_middle_eV": [0.16, -0.2], "depth_of_the_deepest_atom_whose_bonding_differs_from_the_bulks_angstrom": 4.4, "k_mesh": [6, 2, 1], "largest_force_eV_per_angstrom": 0.069, "relaxation_settled": true, "thickest_mixed_layer_angstrom": 0.1, "contact_atoms": 133, "contact_atoms_over_3.6_angstrom_from_the_semiconductors": 87, "structure_from_the_learned_potential": {"lattice_angstrom": [[4.176, 4.176, 0.0], [-12.527, 8.351, 0.0], [7.593, -1.589, 40.758]], "species": ["V", "V", "V", "V", "V", "V", "V", "V", "V", "V", "V", "V", "C", "C", "C", "C", "C", "C", "C", "C", "C", "C", "C", "C", "V", "V", "V", "V", "V", "V", "V", "V", "V", "V", "V", "V", "Ga", "Ga", "Ga", "Ga", "Ga", "Sb", "Sb", "Sb", "Sb", "Sb", "Ga", "Ga", "Ga", "Ga", "Ga", "As", "As", "As", "As", "As", "Ga", "Ga", "Ga", "Ga", "Ga", "Sb", "Sb", "Sb", "Sb", "Sb", "Ga", "Ga", "Ga", "Ga", "Ga", "As", "As", "As", "As", "As", "Ga", "Ga", "Ga", "Ga", "Ga", "Sb", "Sb", "Sb", "Sb", "Sb", "Ga", "Ga", "Ga", "Ga", "Ga", "As", "As", "As", "As", "As", "Ga", "Ga", "Ga", "Ga", "Ga", "Ga", "Sb", "Sb", "Sb", "Sb", "Sb", "Ga", "Ga", "Ga", "Ga", "V", "As", "As", "As", "As", "As", "V", "V", "V", "V", "V", "V", "V", "V", "V", "V", "V", "V", "C", "C", "C", "C", "C", "C", "C", "C", "C", "C", "C", "C", "V", "V", "V", "V", "V", "V", "V", "V", "V", "V", "V", "V", "Al", "Al", "Al", "Al", "Al", "Al", "Al", "Al", "Al", "Al", "Al", "Al", "V", "V", "V", "V", "V", "V", "V", "V", "V", "V", "V", "V", "C", "C", "C", "C", "C", "C", "C", "C", "C", "C", "C", "C", "V", "V", "V", "V", "V", "V", "V", "V", "V", "V", "V", "V", "Al", "Al", "Al", "Al", "Al", "Al", "Al", "Al", "Al", "Al", "Al", "Al"], "cartesian_positions_angstrom": [[-4.264, 6.871, -15.456], [-7.058, 7.584, -15.451], [-6.36, 4.79, -15.446], [-4.979, 9.666, -15.447], [-9.852, 8.284, -15.416], [-7.762, 10.372, -15.411], [-1.472, 6.168, -15.381], [-3.563, 4.077, -15.378], [-0.113, 0.617, -15.358], [1.991, 2.721, -15.353], [-0.79, 3.405, -15.328], [1.292, 5.49, -15.325], [-5.901, 6.426, -14.374], [-3.824, 8.508, -14.365], [-8.667, 7.105, -14.358], [-6.581, 9.196, -14.322], [-5.214, 3.641, -14.284], [-3.123, 5.73, -14.285], [-11.449, 7.79, -14.273], [-9.361, 9.878, -14.266], [0.381, 2.238, -14.217], [-2.422, 2.94, -14.199], [2.472, 4.313, -14.196], [-0.329, 5.027, -14.194], [-4.774, 5.288, -13.231], [-2.677, 7.37, -13.232], [-8.174, 8.7, -13.219], [-5.421, 8.005, -13.206], [-6.072, 10.804, -13.204], [-10.985, 9.408, -13.177], [-7.513, 5.946, -13.192], [-1.247, 1.765, -13.113], [-8.856, 11.46, -13.117], [-1.978, 4.594, -13.114], [0.098, 6.671, -13.093], [0.858, 3.868, -13.08], [-3.83, 8.506, -11.101], [-3.79, 4.277, -11.045], [0.055, 0.499, -11.032], [-0.776, 3.405, -10.991], [-8.772, 7.161, -11.035], [-7.371, 10.062, -10.919], [-5.825, 6.383, -10.904], [2.089, 2.414, -10.872], [-1.817, 6.371, -10.862], [1.353, 5.628, -10.807], [-8.334, 8.127, -8.802], [-0.031, 4.008, -8.713], [-4.176, 8.455, -8.699], [-4.141, 4.204, -8.637], [0.011, 0.107, -8.642], [-10.406, 8.375, -7.343], [-2.085, 8.372, -7.314], [-6.271, 8.348, -7.358], [2.076, 4.143, -7.312], [-2.077, 4.207, -7.248], [-6.272, 10.457, -5.931], [-2.088, 6.291, -5.883], [-6.256, 6.275, -5.91], [-10.434, 10.43, -5.897], [-2.096, 2.089, -5.903], [-8.351, 6.264, -4.326], [0.0, 6.264, -4.326], [-4.176, 6.264, -4.326], [-8.351, 10.439, -4.326], [0.0, 2.088, -4.326], [-8.351, 8.351, -2.748], [-4.176, 4.176, -2.748], [-4.176, 8.351, -2.748], [0.0, 0.0, -2.748], [0.0, 4.176, -2.748], [-10.439, 8.351, -1.374], [-2.088, 8.351, -1.374], [-6.264, 8.351, -1.374], [2.088, 4.176, -1.374], [-2.088, 4.176, -1.374], [-6.264, 10.439, 0.0], [-2.088, 6.264, 0.0], [-6.264, 6.264, 0.0], [-10.439, 10.439, 0.0], [-2.088, 2.088, 0.0], [-8.351, 6.264, 1.579], [0.0, 6.264, 1.579], [-4.176, 6.264, 1.579], [-8.351, 10.439, 1.579], [0.0, 2.088, 1.579], [-8.351, 8.351, 3.158], [-4.176, 4.176, 3.158], [-4.176, 8.351, 3.158], [0.0, 0.0, 3.158], [0.0, 4.176, 3.158], [-10.439, 8.351, 4.531], [-2.088, 8.351, 4.531], [-6.264, 8.351, 4.531], [2.088, 4.176, 4.531], [-2.088, 4.176, 4.531], [-4.278, 4.655, 8.302], [-6.294, 10.401, 5.94], [-2.14, 6.253, 5.926], [-6.161, 6.286, 5.859], [-10.502, 10.417, 5.964], [-2.02, 2.076, 5.984], [-4.184, 7.011, 7.407], [-8.406, 9.588, 7.411], [-8.318, 6.691, 7.393], [0.012, 6.055, 7.588], [0.043, 2.682, 7.579], [0.288, 4.608, 10.23], [0.344, 1.702, 10.043], [-8.506, 9.495, 10.038], [-8.327, 6.353, 10.046], [-4.159, 2.991, 10.122], [-10.958, 7.364, 10.177], [-6.024, 8.325, 10.231], [-2.665, 4.984, 10.304], [2.792, 3.819, 10.198], [-6.163, 4.324, 10.273], [-2.234, 6.678, 12.142], [0.501, 6.005, 12.293], [-1.553, 3.864, 12.208], [-5.716, 10.178, 12.143], [-10.577, 8.805, 12.157], [-8.506, 10.921, 12.171], [-7.781, 8.092, 12.164], [1.205, 3.222, 12.2], [-4.359, 4.57, 12.217], [-5.041, 7.392, 12.236], [-0.906, 1.116, 12.26], [-7.105, 5.287, 12.26], [-1.109, 5.504, 13.335], [-7.338, 9.721, 13.266], [-9.428, 7.633, 13.272], [-10.12, 10.42, 13.299], [-12.205, 8.338, 13.295], [-3.179, 3.442, 13.373], [-4.571, 8.999, 13.312], [-3.855, 6.216, 13.322], [-0.387, 2.733, 13.366], [-6.637, 6.932, 13.32], [1.688, 4.816, 13.38], [-5.964, 4.125, 13.379], [-8.949, 9.246, 14.4], [-6.863, 11.334, 14.398], [-2.705, 5.061, 14.452], [-0.637, 7.139, 14.464], [0.072, 4.347, 14.474], [-8.284, 6.47, 14.417], [0.804, 1.576, 14.435], [2.882, 3.653, 14.446], [-2.006, 2.275, 14.478], [-6.192, 8.564, 14.43], [-3.401, 7.831, 14.443], [-5.481, 5.764, 14.453], [-7.109, 5.285, 16.606], [-4.321, 4.584, 16.615], [-5.017, 7.373, 16.609], [-2.238, 6.668, 16.618], [0.551, 5.97, 16.624], [-0.823, 1.096, 16.613], [-10.566, 8.755, 16.596], [-1.535, 3.887, 16.624], [1.262, 3.182, 16.613], [-8.476, 10.839, 16.598], [-5.707, 10.159, 16.598], [-7.798, 8.066, 16.597], [-8.27, 6.447, 18.778], [-5.492, 5.753, 18.778], [-6.183, 8.535, 18.779], [-3.404, 7.842, 18.779], [-0.619, 7.143, 18.78], [-2.004, 2.265, 18.778], [0.786, 1.565, 18.778], [-2.708, 5.055, 18.78], [0.084, 4.353, 18.778], [2.875, 3.654, 18.777], [-6.871, 11.313, 18.778], [-8.96, 9.225, 18.778], [-4.565, 9.004, 19.9], [-5.96, 4.134, 19.898], [-6.652, 6.916, 19.9], [-3.873, 6.223, 19.898], [-1.086, 5.523, 19.896], [1.705, 4.821, 19.896], [-12.211, 8.299, 19.9], [-3.174, 3.434, 19.895], [-0.384, 2.733, 19.896], [-10.123, 10.387, 19.9], [-7.342, 9.694, 19.902], [-9.429, 7.606, 19.902], [-7.123, 5.299, 21.027], [-4.341, 4.604, 21.018], [-5.035, 7.388, 21.027], [-2.253, 6.692, 21.019], [0.536, 5.99, 21.012], [-0.848, 1.112, 21.016], [-10.588, 8.766, 21.024], [-1.551, 3.902, 21.012], [1.24, 3.2, 21.015], [-8.5, 10.854, 21.023], [-5.722, 10.164, 21.03], [-7.81, 8.076, 21.03], [-8.294, 6.47, 23.219], [-5.518, 5.78, 23.198], [-6.208, 8.557, 23.219], [-3.432, 7.87, 23.199], [-0.644, 7.171, 23.169], [-2.025, 2.288, 23.157], [0.773, 1.579, 23.172], [-2.733, 5.081, 23.17], [0.061, 4.375, 23.158], [2.857, 3.664, 23.173], [-6.89, 11.326, 23.205], [-8.976, 9.237, 23.205]]}, "structure_relaxed_in_r2scan": {"lattice_angstrom": [[4.176, 4.176, 0.0], [-12.527, 8.351, 0.0], [7.568, -1.574, 40.646]], "species": ["V", "V", "V", "V", "V", "V", "V", "V", "V", "V", "V", "V", "C", "C", "C", "C", "C", "C", "C", "C", "C", "C", "C", "C", "V", "V", "V", "V", "V", "V", "V", "V", "V", "V", "V", "V", "Ga", "Ga", "Ga", "Ga", "Ga", "Sb", "Sb", "Sb", "Sb", "Sb", "Ga", "Ga", "Ga", "Ga", "Ga", "As", "As", "As", "As", "As", "Ga", "Ga", "Ga", "Ga", "Ga", "Sb", "Sb", "Sb", "Sb", "Sb", "Ga", "Ga", "Ga", "Ga", "Ga", "As", "As", "As", "As", "As", "Ga", "Ga", "Ga", "Ga", "Ga", "Sb", "Sb", "Sb", "Sb", "Sb", "Ga", "Ga", "Ga", "Ga", "Ga", "As", "As", "As", "As", "As", "Ga", "Ga", "Ga", "Ga", "Ga", "Ga", "Sb", "Sb", "Sb", "Sb", "Sb", "Ga", "Ga", "Ga", "Ga", "V", "As", "As", "As", "As", "As", "V", "V", "V", "V", "V", "V", "V", "V", "V", "V", "V", "V", "C", "C", "C", "C", "C", "C", "C", "C", "C", "C", "C", "C", "V", "V", "V", "V", "V", "V", "V", "V", "V", "V", "V", "V", "Al", "Al", "Al", "Al", "Al", "Al", "Al", "Al", "Al", "Al", "Al", "Al", "V", "V", "V", "V", "V", "V", "V", "V", "V", "V", "V", "V", "C", "C", "C", "C", "C", "C", "C", "C", "C", "C", "C", "C", "V", "V", "V", "V", "V", "V", "V", "V", "V", "V", "V", "V", "Al", "Al", "Al", "Al", "Al", "Al", "Al", "Al", "Al", "Al", "Al", "Al"], "cartesian_positions_angstrom": [[-4.236, 6.863, -15.417], [-7.031, 7.569, -15.405], [-6.328, 4.768, -15.413], [-4.946, 9.652, -15.398], [-9.814, 8.262, -15.383], [-7.722, 10.356, -15.369], [-1.455, 6.161, -15.338], [-3.543, 4.061, -15.336], [-0.079, 0.605, -15.327], [2.02, 2.709, -15.32], [-0.759, 3.405, -15.287], [1.316, 5.489, -15.282], [-5.88, 6.409, -14.335], [-3.792, 8.5, -14.323], [-8.639, 7.088, -14.311], [-6.55, 9.184, -14.266], [-5.196, 3.627, -14.243], [-3.099, 5.723, -14.249], [-11.417, 7.774, -14.256], [-9.329, 9.866, -14.255], [0.412, 2.234, -14.204], [-2.4, 2.934, -14.166], [2.502, 4.314, -14.183], [-0.31, 5.02, -14.159], [-4.745, 5.275, -13.217], [-2.66, 7.367, -13.194], [-8.167, 8.687, -13.194], [-5.387, 7.987, -13.182], [-6.047, 10.808, -13.171], [-10.956, 9.397, -13.168], [-7.482, 5.935, -13.168], [-1.213, 1.777, -13.103], [-8.837, 11.457, -13.115], [-1.968, 4.586, -13.07], [0.106, 6.661, -13.049], [0.889, 3.863, -13.065], [-3.876, 8.561, -11.111], [-3.8, 4.256, -11.042], [0.15, 0.394, -11.067], [-0.673, 3.376, -10.991], [-8.764, 7.225, -11.069], [-7.312, 9.991, -10.942], [-5.82, 6.404, -10.945], [2.155, 2.384, -10.892], [-1.787, 6.354, -10.859], [1.4, 5.606, -10.852], [-8.354, 8.068, -8.766], [-0.091, 4.018, -8.678], [-4.177, 8.498, -8.701], [-4.135, 4.15, -8.632], [0.007, 0.12, -8.65], [-10.416, 8.371, -7.305], [-2.085, 8.36, -7.295], [-6.277, 8.338, -7.336], [2.055, 4.152, -7.311], [-2.096, 4.201, -7.192], [-6.273, 10.437, -5.925], [-2.088, 6.3, -5.869], [-6.255, 6.273, -5.906], [-10.435, 10.439, -5.896], [-2.096, 2.065, -5.891], [-8.351, 6.264, -4.326], [0.0, 6.264, -4.326], [-4.176, 6.264, -4.326], [-8.351, 10.439, -4.326], [0.0, 2.088, -4.326], [-8.351, 8.351, -2.748], [-4.176, 4.176, -2.748], [-4.176, 8.351, -2.748], [0.0, 0.0, -2.748], [0.0, 4.176, -2.748], [-10.439, 8.351, -1.374], [-2.088, 8.351, -1.374], [-6.264, 8.351, -1.374], [2.088, 4.176, -1.374], [-2.088, 4.176, -1.374], [-6.264, 10.439, 0.0], [-2.088, 6.264, 0.0], [-6.264, 6.264, 0.0], [-10.439, 10.439, 0.0], [-2.088, 2.088, 0.0], [-8.351, 6.264, 1.579], [0.0, 6.264, 1.579], [-4.176, 6.264, 1.579], [-8.351, 10.439, 1.579], [0.0, 2.088, 1.579], [-8.351, 8.351, 3.158], [-4.176, 4.176, 3.158], [-4.176, 8.351, 3.158], [0.0, 0.0, 3.158], [0.0, 4.176, 3.158], [-10.439, 8.351, 4.531], [-2.088, 8.351, 4.531], [-6.264, 8.351, 4.531], [2.088, 4.176, 4.531], [-2.088, 4.176, 4.531], [-4.292, 4.63, 8.271], [-6.277, 10.402, 5.952], [-2.151, 6.258, 5.922], [-6.142, 6.286, 5.854], [-10.481, 10.419, 5.962], [-1.997, 2.076, 5.994], [-4.174, 7.008, 7.418], [-8.388, 9.593, 7.422], [-8.298, 6.712, 7.399], [0.011, 6.142, 7.553], [0.061, 2.641, 7.596], [0.078, 4.551, 10.156], [0.297, 1.714, 10.073], [-8.622, 9.493, 10.039], [-8.294, 6.365, 10.057], [-4.093, 3.015, 10.2], [-10.957, 7.37, 10.162], [-6.012, 8.308, 10.204], [-2.662, 5.036, 10.274], [2.699, 3.824, 10.196], [-6.14, 4.334, 10.234], [-2.224, 6.689, 12.131], [0.512, 6.013, 12.246], [-1.589, 3.847, 12.214], [-5.724, 10.164, 12.101], [-10.574, 8.791, 12.146], [-8.499, 10.912, 12.136], [-7.761, 8.076, 12.128], [1.204, 3.212, 12.178], [-4.341, 4.561, 12.182], [-5.023, 7.38, 12.207], [-0.896, 1.106, 12.241], [-7.106, 5.269, 12.214], [-1.105, 5.5, 13.298], [-7.329, 9.705, 13.238], [-9.421, 7.627, 13.229], [-10.122, 10.418, 13.263], [-12.205, 8.324, 13.27], [-3.182, 3.431, 13.364], [-4.577, 8.986, 13.277], [-3.845, 6.213, 13.286], [-0.396, 2.733, 13.327], [-6.627, 6.924, 13.279], [1.686, 4.809, 13.333], [-5.959, 4.127, 13.34], [-8.945, 9.244, 14.357], [-6.864, 11.323, 14.361], [-2.708, 5.068, 14.426], [-0.637, 7.145, 14.432], [0.068, 4.35, 14.424], [-8.282, 6.459, 14.363], [0.796, 1.571, 14.395], [2.882, 3.646, 14.403], [-2.014, 2.264, 14.442], [-6.186, 8.553, 14.396], [-3.401, 7.827, 14.409], [-5.484, 5.767, 14.408], [-7.097, 5.274, 16.561], [-4.31, 4.572, 16.581], [-5.005, 7.362, 16.569], [-2.225, 6.658, 16.582], [0.563, 5.956, 16.583], [-0.807, 1.08, 16.572], [-10.551, 8.741, 16.551], [-1.524, 3.872, 16.582], [1.274, 3.17, 16.569], [-8.457, 10.82, 16.557], [-5.689, 10.148, 16.557], [-7.787, 8.047, 16.553], [-8.27, 6.454, 18.731], [-5.494, 5.763, 18.731], [-6.186, 8.543, 18.726], [-3.405, 7.852, 18.729], [-0.621, 7.151, 18.732], [-2.007, 2.274, 18.727], [0.783, 1.575, 18.726], [-2.71, 5.063, 18.732], [0.08, 4.361, 18.73], [2.869, 3.663, 18.726], [-6.874, 11.322, 18.728], [-8.963, 9.232, 18.727], [-4.564, 9.008, 19.849], [-5.959, 4.138, 19.846], [-6.65, 6.921, 19.85], [-3.871, 6.228, 19.844], [-1.085, 5.526, 19.842], [1.705, 4.824, 19.841], [-12.212, 8.303, 19.844], [-3.172, 3.438, 19.841], [-0.384, 2.736, 19.84], [-10.122, 10.391, 19.844], [-7.342, 9.698, 19.846], [-9.428, 7.61, 19.85], [-7.118, 5.297, 20.968], [-4.336, 4.602, 20.957], [-5.03, 7.387, 20.967], [-2.248, 6.689, 20.959], [0.539, 5.989, 20.95], [-0.847, 1.111, 20.954], [-10.588, 8.766, 20.962], [-1.549, 3.901, 20.952], [1.24, 3.199, 20.952], [-8.499, 10.854, 20.963], [-5.723, 10.162, 20.971], [-7.807, 8.076, 20.971], [-8.306, 6.488, 23.15], [-5.525, 5.795, 23.13], [-6.219, 8.575, 23.155], [-3.44, 7.884, 23.132], [-0.652, 7.184, 23.104], [-2.033, 2.299, 23.092], [0.761, 1.591, 23.105], [-2.74, 5.092, 23.103], [0.052, 4.389, 23.094], [2.85, 3.676, 23.106], [-6.902, 11.34, 23.14], [-8.989, 9.254, 23.138]]}}, {"contact_face": "(0001)", "contact_strains_percent": [0.3, -3.5], "area_angstrom2": 104.6, "formula": "C45Al30As30Ga50Sb24V90", "electron_barrier_eV": -0.06, "hole_barrier_eV": 0.47, "interface_energy_J_per_m2": 0.67, "rough_electron_barriers_at_the_semiconductors_upper_and_lower_faces_from_the_field_in_its_middle_eV": [0.15, -0.27], "depth_of_the_deepest_atom_whose_bonding_differs_from_the_bulks_angstrom": 4.5, "k_mesh": [4, 2, 1], "largest_force_eV_per_angstrom": 0.061, "relaxation_settled": true, "thickest_mixed_layer_angstrom": 0.0, "contact_atoms": 165, "contact_atoms_over_3.6_angstrom_from_the_semiconductors": 105, "structure_from_the_learned_potential": {"lattice_angstrom": [[-8.351, 0.0, 0.0], [-4.176, -12.527, 0.0], [3.803, -0.192, 42.747]], "species": ["V", "V", "V", "V", "V", "V", "V", "V", "V", "V", "V", "V", "V", "V", "V", "C", "C", "C", "C", "C", "C", "C", "C", "C", "C", "C", "C", "C", "C", "C", "V", "V", "V", "V", "V", "V", "V", "V", "V", "V", "V", "V", "V", "V", "V", "As", "As", "As", "As", "As", "Ga", "Ga", "As", "Ga", "Ga", "Ga", "Ga", "Sb", "Sb", "Sb", "Sb", "Sb", "Sb", "Ga", "Ga", "Ga", "Ga", "Ga", "Ga", "As", "As", "As", "As", "As", "As", "Ga", "Ga", "Ga", "Ga", "Ga", "Ga", "Sb", "Sb", "Sb", "Sb", "Sb", "Sb", "Ga", "Ga", "Ga", "Ga", "Ga", "Ga", "As", "As", "As", "As", "As", "As", "Ga", "Ga", "Ga", "Ga", "Ga", "Ga", "Sb", "Sb", "Sb", "Sb", "Sb", "Sb", "Ga", "Ga", "Ga", "Ga", "Ga", "Ga", "As", "As", "As", "As", "As", "As", "Ga", "Ga", "Ga", "Ga", "Ga", "Ga", "Sb", "Sb", "Sb", "Sb", "Ga", "Sb", "Sb", "Ga", "Ga", "Ga", "Ga", "Ga", "As", "Ga", "Ga", "As", "As", "As", "As", "As", "V", "V", "V", "V", "V", "V", "V", "V", "V", "V", "V", "V", "V", "V", "V", "C", "C", "C", "C", "C", "C", "C", "C", "C", "C", "C", "C", "C", "C", "C", "V", "V", "V", "V", "V", "V", "V", "V", "V", "V", "V", "V", "V", "V", "V", "Al", "Al", "Al", "Al", "Al", "Al", "Al", "Al", "Al", "Al", "Al", "Al", "Al", "Al", "Al", "V", "V", "V", "V", "V", "V", "V", "V", "V", "V", "V", "V", "V", "V", "V", "C", "C", "C", "C", "C", "C", "C", "C", "C", "C", "C", "C", "C", "C", "C", "V", "V", "V", "V", "V", "V", "V", "V", "V", "V", "V", "V", "V", "V", "V", "Al", "Al", "Al", "Al", "Al", "Al", "Al", "Al", "Al", "Al", "Al", "Al", "Al", "Al", "Al"], "cartesian_positions_angstrom": [[-5.214, -10.584, -17.259], [-10.739, -10.614, -17.226], [-2.442, -0.576, -17.226], [-3.791, -8.057, -17.216], [-7.954, -0.594, -17.214], [-7.987, -10.581, -17.206], [-5.202, -0.596, -17.186], [-6.596, -8.07, -17.176], [-9.37, -3.104, -17.166], [-9.347, -8.074, -17.167], [-2.391, -5.562, -17.148], [-3.815, -3.094, -17.149], [-5.199, -5.57, -17.144], [-6.575, -3.094, -17.144], [-7.967, -5.584, -17.112], [-3.804, -9.771, -16.17], [-5.203, -12.239, -16.17], [-2.411, -2.223, -16.063], [-6.58, -9.743, -16.069], [-9.37, -9.75, -16.06], [-10.767, -12.269, -16.055], [-7.989, -12.25, -16.06], [-7.981, -2.239, -16.045], [-5.174, -7.246, -16.037], [-10.749, -7.253, -16.037], [-3.787, -4.731, -15.985], [-5.204, -2.232, -15.974], [-7.97, -7.262, -15.978], [-9.365, -4.737, -15.971], [-6.583, -4.755, -15.958], [-1.028, -1.329, -14.992], [-3.85, -11.408, -14.99], [-5.153, -8.927, -14.986], [-10.788, -8.959, -14.972], [-9.38, -11.439, -14.934], [-6.564, -11.412, -14.97], [-3.753, -6.373, -14.917], [-3.798, -1.374, -14.92], [-7.972, -8.947, -14.862], [-9.382, -6.425, -14.848], [-6.612, -1.397, -14.855], [-7.971, -3.863, -14.847], [-5.205, -3.909, -14.838], [-6.549, -6.471, -14.833], [-2.386, -3.834, -14.823], [-5.309, -12.276, -12.98], [-5.206, -0.437, -12.956], [-9.648, -8.276, -12.945], [-6.31, -8.388, -12.879], [-2.44, -5.508, -12.848], [-3.84, -9.897, -12.881], [-9.288, -2.618, -12.834], [-6.576, -3.089, -12.782], [-3.854, -2.838, -12.766], [-5.058, -5.908, -12.753], [-7.902, -10.661, -12.787], [-7.982, -5.588, -12.748], [-11.796, -10.386, -10.3], [-8.837, -10.452, -10.267], [-3.536, -2.158, -10.187], [-9.027, -2.169, -10.204], [-7.774, -6.208, -10.143], [-4.918, -6.198, -10.133], [-4.174, -12.498, -8.788], [-4.148, -8.36, -8.733], [-8.348, -12.52, -8.722], [-8.328, -8.379, -8.708], [-4.185, -4.16, -8.615], [-8.377, -4.179, -8.601], [-10.422, -8.282, -7.323], [-2.106, -4.259, -7.236], [-6.239, -8.412, -7.318], [-6.276, -4.078, -7.249], [-10.448, -12.584, -7.35], [-6.252, -12.467, -7.341], [-10.441, -10.437, -5.949], [-10.438, -6.286, -5.855], [-6.262, -10.442, -5.886], [-6.262, -6.253, -5.931], [-6.268, -2.05, -5.865], [-2.086, -2.085, -5.93], [-8.351, -10.439, -4.326], [-8.351, -6.264, -4.326], [-4.176, -10.439, -4.326], [-4.176, -6.264, -4.326], [-4.176, -2.088, -4.326], [-8.351, -2.088, -4.326], [-8.351, -8.351, -2.748], [-8.351, -4.176, -2.748], [-4.176, -8.351, -2.748], [-4.176, -4.176, -2.748], [-8.351, -12.527, -2.748], [0.0, 0.0, -2.748], [-10.439, -8.351, -1.374], [-2.088, -4.176, -1.374], [-6.264, -8.351, -1.374], [-6.264, -4.176, -1.374], [-10.439, -12.527, -1.374], [-6.264, -12.527, -1.374], [-10.439, -10.439, 0.0], [-10.439, -6.264, 0.0], [-6.264, -10.439, 0.0], [-6.264, -6.264, 0.0], [-6.264, -2.088, 0.0], [-2.088, -2.088, 0.0], [-8.351, -10.439, 1.579], [-8.351, -6.264, 1.579], [-4.176, -10.439, 1.579], [-4.176, -6.264, 1.579], [-4.176, -2.088, 1.579], [-8.351, -2.088, 1.579], [-8.351, -8.351, 3.158], [-8.351, -4.176, 3.158], [-4.176, -8.351, 3.158], [-4.176, -4.176, 3.158], [-8.351, -12.527, 3.158], [0.0, 0.0, 3.158], [-10.439, -8.351, 4.531], [-2.088, -4.176, 4.531], [-6.264, -8.351, 4.531], [-6.264, -4.176, 4.531], [-10.439, -12.527, 4.531], [-6.264, -12.527, 4.531], [-10.521, -10.444, 5.92], [-10.479, -6.268, 5.929], [-6.195, -10.446, 5.918], [-6.227, -6.266, 5.931], [-6.215, -2.088, 5.957], [-2.144, -2.087, 5.956], [-4.184, -9.52, 7.357], [-8.354, -6.357, 7.483], [-8.354, -1.837, 7.494], [-8.357, -11.183, 7.39], [-4.171, -11.864, 8.283], [-4.178, -5.995, 7.65], [-4.178, -2.744, 7.534], [-8.346, -8.807, 8.38], [-4.17, -1.912, 10.102], [-8.338, -1.868, 10.148], [-8.348, -11.815, 10.085], [-8.348, -6.288, 10.158], [-11.046, -11.842, 10.296], [-4.178, -4.508, 10.346], [-4.168, -7.193, 10.205], [-5.659, -11.849, 10.294], [-6.832, -4.132, 10.266], [-1.515, -4.126, 10.266], [-6.702, -8.832, 10.3], [-9.995, -8.834, 10.301], [-6.938, -10.744, 12.154], [-9.757, -10.745, 12.154], [-4.173, -10.834, 12.205], [-8.348, -8.202, 12.207], [-1.398, -0.8, 12.255], [-6.946, -0.8, 12.256], [-8.348, -3.273, 12.271], [-2.821, -3.292, 12.272], [-5.526, -3.292, 12.275], [-6.923, -5.736, 12.287], [-9.774, -5.736, 12.287], [-4.173, -0.771, 12.299], [-5.525, -8.23, 12.301], [-2.82, -8.23, 12.301], [-4.174, -5.827, 12.417], [-8.348, -9.911, 13.297], [-4.172, -12.46, 13.342], [-5.561, -9.94, 13.34], [-11.136, -9.94, 13.338], [-6.952, -12.433, 13.355], [-9.743, -12.432, 13.356], [-6.947, -2.444, 13.407], [-1.398, -2.444, 13.406], [-8.348, -4.938, 13.396], [-6.948, -7.426, 13.397], [-9.748, -7.426, 13.397], [-2.784, -4.921, 13.465], [-5.562, -4.921, 13.466], [-4.173, -2.421, 13.447], [-4.172, -7.446, 13.543], [-8.346, -11.569, 14.477], [-5.569, -11.6, 14.496], [-11.125, -11.6, 14.496], [-8.347, -1.576, 14.534], [-6.967, -9.113, 14.497], [-9.727, -9.114, 14.496], [-2.771, -1.568, 14.544], [-5.571, -1.568, 14.544], [-8.347, -6.602, 14.54], [-1.374, -4.079, 14.564], [-6.969, -4.079, 14.566], [-4.17, -9.148, 14.539], [-4.171, -4.069, 14.595], [-5.593, -6.598, 14.601], [-2.749, -6.599, 14.6], [-6.961, -10.746, 16.698], [-9.74, -10.746, 16.698], [-4.174, -0.712, 16.712], [-4.174, -10.762, 16.712], [-6.96, -0.718, 16.716], [-5.57, -3.224, 16.736], [-1.389, -0.718, 16.716], [-8.35, -3.22, 16.732], [-6.968, -5.733, 16.74], [-2.778, -3.223, 16.735], [-9.732, -5.733, 16.74], [-8.35, -8.244, 16.708], [-4.174, -5.738, 16.746], [-2.777, -8.262, 16.723], [-5.572, -8.262, 16.723], [-6.96, -9.103, 18.904], [-9.739, -9.103, 18.904], [-8.35, -11.604, 18.902], [-4.174, -9.105, 18.903], [-11.132, -11.606, 18.903], [-5.566, -1.581, 18.907], [-5.568, -11.606, 18.902], [-8.35, -1.583, 18.907], [-6.959, -4.089, 18.915], [-2.783, -1.582, 18.906], [-1.389, -4.089, 18.914], [-8.35, -6.598, 18.914], [-4.174, -4.089, 18.912], [-2.78, -6.598, 18.909], [-5.568, -6.598, 18.91], [-8.35, -9.939, 20.052], [-11.134, -9.939, 20.048], [-9.742, -12.445, 20.05], [-5.567, -9.939, 20.047], [-4.175, -12.445, 20.047], [-6.958, -2.424, 20.053], [-6.959, -12.445, 20.048], [-1.392, -2.424, 20.052], [-8.35, -4.931, 20.057], [-4.175, -2.424, 20.052], [-2.783, -4.931, 20.053], [-9.742, -7.436, 20.054], [-5.566, -4.931, 20.054], [-4.174, -7.435, 20.049], [-6.957, -7.435, 20.053], [-6.955, -10.78, 21.191], [-9.741, -10.778, 21.191], [-4.173, -0.762, 21.192], [-4.175, -10.779, 21.188], [-6.959, -0.762, 21.192], [-5.564, -3.268, 21.2], [-1.39, -0.762, 21.191], [-8.35, -3.266, 21.199], [-6.954, -5.769, 21.203], [-2.782, -3.268, 21.198], [-9.742, -5.769, 21.201], [-8.346, -8.271, 21.197], [-4.173, -5.77, 21.201], [-2.783, -8.271, 21.194], [-5.563, -8.273, 21.195], [-6.949, -9.127, 23.373], [-9.746, -9.114, 23.363], [-8.347, -11.643, 23.356], [-4.174, -9.129, 23.377], [-11.146, -11.638, 23.352], [-5.568, -1.627, 23.373], [-5.563, -11.651, 23.366], [-8.36, -1.632, 23.372], [-6.961, -4.12, 23.393], [-2.781, -1.632, 23.375], [-1.394, -4.125, 23.394], [-8.348, -6.609, 23.387], [-4.173, -4.132, 23.401], [-2.786, -6.62, 23.397], [-5.561, -6.62, 23.399]]}, "structure_relaxed_in_r2scan": {"lattice_angstrom": [[-8.351, 0.0, 0.0], [-4.176, -12.527, 0.0], [3.806, -0.198, 42.661]], "species": ["V", "V", "V", "V", "V", "V", "V", "V", "V", "V", "V", "V", "V", "V", "V", "C", "C", "C", "C", "C", "C", "C", "C", "C", "C", "C", "C", "C", "C", "C", "V", "V", "V", "V", "V", "V", "V", "V", "V", "V", "V", "V", "V", "V", "V", "As", "As", "As", "As", "As", "Ga", "Ga", "As", "Ga", "Ga", "Ga", "Ga", "Sb", "Sb", "Sb", "Sb", "Sb", "Sb", "Ga", "Ga", "Ga", "Ga", "Ga", "Ga", "As", "As", "As", "As", "As", "As", "Ga", "Ga", "Ga", "Ga", "Ga", "Ga", "Sb", "Sb", "Sb", "Sb", "Sb", "Sb", "Ga", "Ga", "Ga", "Ga", "Ga", "Ga", "As", "As", "As", "As", "As", "As", "Ga", "Ga", "Ga", "Ga", "Ga", "Ga", "Sb", "Sb", "Sb", "Sb", "Sb", "Sb", "Ga", "Ga", "Ga", "Ga", "Ga", "Ga", "As", "As", "As", "As", "As", "As", "Ga", "Ga", "Ga", "Ga", "Ga", "Ga", "Sb", "Sb", "Sb", "Sb", "Ga", "Sb", "Sb", "Ga", "Ga", "Ga", "Ga", "Ga", "As", "Ga", "Ga", "As", "As", "As", "As", "As", "V", "V", "V", "V", "V", "V", "V", "V", "V", "V", "V", "V", "V", "V", "V", "C", "C", "C", "C", "C", "C", "C", "C", "C", "C", "C", "C", "C", "C", "C", "V", "V", "V", "V", "V", "V", "V", "V", "V", "V", "V", "V", "V", "V", "V", "Al", "Al", "Al", "Al", "Al", "Al", "Al", "Al", "Al", "Al", "Al", "Al", "Al", "Al", "Al", "V", "V", "V", "V", "V", "V", "V", "V", "V", "V", "V", "V", "V", "V", "V", "C", "C", "C", "C", "C", "C", "C", "C", "C", "C", "C", "C", "C", "C", "C", "V", "V", "V", "V", "V", "V", "V", "V", "V", "V", "V", "V", "V", "V", "V", "Al", "Al", "Al", "Al", "Al", "Al", "Al", "Al", "Al", "Al", "Al", "Al", "Al", "Al", "Al"], "cartesian_positions_angstrom": [[-5.214, -10.59, -17.222], [-10.75, -10.612, -17.187], [-2.445, -0.588, -17.2], [-3.8, -8.078, -17.181], [-7.968, -0.601, -17.185], [-7.992, -10.586, -17.168], [-5.217, -0.596, -17.175], [-6.598, -8.087, -17.146], [-9.378, -3.097, -17.134], [-9.358, -8.087, -17.137], [-2.396, -5.577, -17.133], [-3.815, -3.1, -17.135], [-5.2, -5.584, -17.115], [-6.59, -3.095, -17.137], [-7.984, -5.593, -17.083], [-3.805, -9.782, -16.123], [-5.209, -12.247, -16.134], [-2.419, -2.234, -16.024], [-6.584, -9.755, -16.025], [-9.374, -9.763, -16.012], [-10.779, -12.276, -16.028], [-7.994, -12.252, -16.045], [-7.991, -2.245, -16.009], [-5.185, -7.259, -16.011], [-10.754, -7.258, -16.019], [-3.788, -4.742, -15.975], [-5.212, -2.243, -15.986], [-7.979, -7.266, -15.956], [-9.372, -4.739, -15.945], [-6.584, -4.763, -15.946], [-1.042, -1.313, -14.949], [-3.861, -11.416, -14.951], [-5.145, -8.928, -14.938], [-10.794, -8.952, -14.933], [-9.385, -11.465, -14.913], [-6.561, -11.434, -14.945], [-3.76, -6.388, -14.896], [-3.821, -1.375, -14.926], [-7.973, -8.939, -14.823], [-9.406, -6.433, -14.798], [-6.603, -1.407, -14.844], [-7.959, -3.872, -14.825], [-5.21, -3.906, -14.824], [-6.566, -6.487, -14.804], [-2.398, -3.862, -14.808], [-5.253, -12.274, -12.943], [-5.258, -0.4, -12.924], [-9.62, -8.298, -12.912], [-6.305, -8.386, -12.862], [-2.463, -5.493, -12.826], [-3.754, -9.872, -12.896], [-9.186, -2.623, -12.821], [-6.531, -3.104, -12.798], [-3.721, -2.745, -12.796], [-5.084, -5.866, -12.785], [-7.936, -10.684, -12.816], [-7.977, -5.676, -12.766], [-11.748, -10.381, -10.31], [-8.818, -10.446, -10.264], [-3.569, -2.181, -10.175], [-9.06, -2.179, -10.201], [-7.806, -6.204, -10.142], [-4.95, -6.201, -10.155], [-4.15, -12.514, -8.815], [-4.143, -8.357, -8.734], [-8.336, -12.53, -8.712], [-8.336, -8.373, -8.687], [-4.22, -4.182, -8.598], [-8.4, -4.174, -8.587], [-10.43, -8.28, -7.298], [-2.127, -4.26, -7.221], [-6.236, -8.407, -7.31], [-6.3, -4.089, -7.226], [-10.442, -12.591, -7.337], [-6.229, -12.473, -7.342], [-10.442, -10.442, -5.958], [-10.437, -6.287, -5.848], [-6.26, -10.448, -5.894], [-6.262, -6.262, -5.932], [-6.268, -2.052, -5.861], [-2.086, -2.082, -5.939], [-8.351, -10.439, -4.326], [-8.351, -6.264, -4.326], [-4.176, -10.439, -4.326], [-4.176, -6.264, -4.326], [-4.176, -2.088, -4.326], [-8.351, -2.088, -4.326], [-8.351, -8.351, -2.748], [-8.351, -4.176, -2.748], [-4.176, -8.351, -2.748], [-4.176, -4.176, -2.748], [-8.351, -12.527, -2.748], [0.0, 0.0, -2.748], [-10.439, -8.351, -1.374], [-2.088, -4.176, -1.374], [-6.264, -8.351, -1.374], [-6.264, -4.176, -1.374], [-10.439, -12.527, -1.374], [-6.264, -12.527, -1.374], [-10.439, -10.439, 0.0], [-10.439, -6.264, 0.0], [-6.264, -10.439, 0.0], [-6.264, -6.264, 0.0], [-6.264, -2.088, 0.0], [-2.088, -2.088, 0.0], [-8.351, -10.439, 1.579], [-8.351, -6.264, 1.579], [-4.176, -10.439, 1.579], [-4.176, -6.264, 1.579], [-4.176, -2.088, 1.579], [-8.351, -2.088, 1.579], [-8.351, -8.351, 3.158], [-8.351, -4.176, 3.158], [-4.176, -8.351, 3.158], [-4.176, -4.176, 3.158], [-8.351, -12.527, 3.158], [0.0, 0.0, 3.158], [-10.439, -8.351, 4.531], [-2.088, -4.176, 4.531], [-6.264, -8.351, 4.531], [-6.264, -4.176, 4.531], [-10.439, -12.527, 4.531], [-6.264, -12.527, 4.531], [-10.511, -10.456, 5.906], [-10.509, -6.26, 5.967], [-6.194, -10.456, 5.906], [-6.193, -6.26, 5.967], [-6.201, -2.074, 5.962], [-2.149, -2.075, 5.963], [-4.177, -9.552, 7.325], [-8.35, -6.368, 7.494], [-8.35, -1.825, 7.516], [-8.352, -11.196, 7.397], [-4.175, -11.855, 8.294], [-4.175, -6.007, 7.745], [-4.174, -2.727, 7.508], [-8.355, -8.82, 8.371], [-4.169, -1.989, 10.122], [-8.32, -1.876, 10.178], [-8.35, -11.835, 10.095], [-8.351, -6.297, 10.178], [-11.045, -11.91, 10.297], [-4.166, -4.616, 10.266], [-4.175, -7.34, 10.188], [-5.652, -11.91, 10.301], [-6.767, -4.154, 10.262], [-1.572, -4.145, 10.261], [-6.708, -8.876, 10.288], [-10.001, -8.876, 10.288], [-6.943, -10.776, 12.124], [-9.769, -10.776, 12.121], [-4.174, -10.843, 12.232], [-8.356, -8.243, 12.18], [-1.408, -0.825, 12.274], [-6.943, -0.822, 12.278], [-8.355, -3.307, 12.242], [-2.82, -3.297, 12.274], [-5.536, -3.297, 12.274], [-6.942, -5.74, 12.299], [-9.763, -5.74, 12.294], [-4.178, -0.812, 12.286], [-5.534, -8.256, 12.282], [-2.822, -8.258, 12.285], [-4.178, -5.861, 12.379], [-8.351, -9.939, 13.287], [-4.176, -12.48, 13.357], [-5.57, -9.96, 13.343], [-11.132, -9.959, 13.346], [-6.958, -12.46, 13.357], [-9.744, -12.46, 13.361], [-6.953, -2.467, 13.401], [-1.399, -2.468, 13.402], [-8.351, -4.954, 13.411], [-6.957, -7.447, 13.375], [-9.748, -7.446, 13.376], [-2.791, -4.946, 13.441], [-5.562, -4.946, 13.443], [-4.176, -2.434, 13.449], [-4.177, -7.465, 13.509], [-8.349, -11.588, 14.447], [-5.57, -11.62, 14.494], [-11.13, -11.619, 14.496], [-8.35, -1.612, 14.525], [-6.966, -9.124, 14.483], [-9.73, -9.125, 14.484], [-2.775, -1.599, 14.546], [-5.574, -1.599, 14.549], [-8.351, -6.63, 14.53], [-1.382, -4.103, 14.558], [-6.967, -4.102, 14.559], [-4.175, -9.153, 14.523], [-4.173, -4.102, 14.566], [-5.587, -6.619, 14.58], [-2.762, -6.62, 14.578], [-6.964, -10.752, 16.681], [-9.742, -10.752, 16.681], [-4.177, -0.708, 16.692], [-4.177, -10.765, 16.698], [-6.964, -0.721, 16.701], [-5.569, -3.232, 16.722], [-1.39, -0.721, 16.7], [-8.352, -3.226, 16.72], [-6.97, -5.742, 16.72], [-2.784, -3.232, 16.722], [-9.735, -5.743, 16.721], [-8.353, -8.253, 16.693], [-4.176, -5.744, 16.724], [-2.782, -8.267, 16.705], [-5.572, -8.267, 16.706], [-6.959, -9.118, 18.874], [-9.739, -9.117, 18.874], [-8.349, -11.616, 18.869], [-4.173, -9.118, 18.874], [-11.13, -11.619, 18.872], [-5.565, -1.598, 18.876], [-5.567, -11.619, 18.871], [-8.349, -1.6, 18.879], [-6.957, -4.109, 18.884], [-2.783, -1.599, 18.876], [-1.39, -4.108, 18.884], [-8.348, -6.616, 18.88], [-4.172, -4.107, 18.884], [-2.78, -6.615, 18.88], [-5.565, -6.615, 18.879], [-8.352, -9.956, 20.018], [-11.136, -9.956, 20.015], [-9.744, -12.462, 20.015], [-5.569, -9.956, 20.015], [-4.177, -12.461, 20.013], [-6.959, -2.443, 20.02], [-6.962, -12.462, 20.013], [-1.394, -2.444, 20.02], [-8.351, -4.952, 20.024], [-4.177, -2.443, 20.019], [-2.784, -4.952, 20.024], [-9.743, -7.456, 20.02], [-5.568, -4.952, 20.022], [-4.175, -7.455, 20.019], [-6.958, -7.455, 20.02], [-6.963, -10.8, 21.156], [-9.748, -10.798, 21.155], [-4.179, -0.78, 21.155], [-4.181, -10.797, 21.154], [-6.964, -0.778, 21.156], [-5.571, -3.289, 21.163], [-1.397, -0.778, 21.154], [-8.355, -3.289, 21.16], [-6.961, -5.792, 21.166], [-2.79, -3.29, 21.163], [-9.747, -5.793, 21.165], [-8.354, -8.294, 21.161], [-4.18, -5.793, 21.167], [-2.788, -8.293, 21.16], [-5.569, -8.293, 21.161], [-6.95, -9.157, 23.325], [-9.743, -9.145, 23.317], [-8.347, -11.677, 23.314], [-4.172, -9.159, 23.331], [-11.146, -11.671, 23.308], [-5.568, -1.66, 23.324], [-5.564, -11.68, 23.318], [-8.361, -1.667, 23.32], [-6.962, -4.152, 23.342], [-2.786, -1.665, 23.322], [-1.393, -4.16, 23.344], [-8.348, -6.643, 23.34], [-4.178, -4.166, 23.353], [-2.786, -6.648, 23.351], [-5.559, -6.654, 23.35]]}}], "notes_on_the_results": {"notes": ["at electron barriers under 0.19 eV the Fermi level is inside r²SCAN's own conduction band, whose electrons may hold the barrier up", "the search could add or remove atoms at the chemical potentials given, as if from a reservoir, and the interface energy includes what that gained; had the two crystals been their only source, with pure elements left over or the alloy's proportions shifted, the same cells would give 1.64 J/m², or less if those elements reacted in turn", "along (001) this ordered alloy is a stack of pure planes, and the search tried only three of each face's four endings, so which parent compound's layer meets the contact, and a surplus of up to a plane, may come from that limit or from only a slight preference"]}, "run_times": ["structure search with the learned potential PET-MAD, 4 runs (213 to 269 atoms): 1,097 to 1,422 s each on 16 vCPUs (AMD EPYC, Intel Xeon).", "r²SCAN relaxation in our DFT code (213 atoms): 417 s on 16 vCPUs (AMD EPYC).", "r²SCAN single point in our DFT code (213 atoms): 792 s on 60 vCPUs (AMD EPYC).", "r²SCAN relaxation in our DFT code (269 atoms): 660 s on 60 vCPUs (AMD EPYC).", "r²SCAN single point in our DFT code (269 atoms): 355 s on 60 vCPUs (Intel Xeon)."]}